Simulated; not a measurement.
{"material": "amorphous Ta₀.₉Sr₀.₁O₁.₇₁N₀.₄₃ on InP", "family": "amorphous insulators on silicon, germanium and other cubic channels", "design": {"channel": "InP", "host": "Ta", "guest": "Sr", "share": 0.1, "nitrogen": 0.2}, "what": "one periodic stack of amorphous Ta₀.₉Sr₀.₁O₁.₇₁N₀.₄₃ and InP(001), with two interfaces", "formula": "In48Sr4Ta39N21O82P40", "method": "A stack is periodic, with two abrupt interfaces on InP(001), and has no native oxide, interlayer, hydrogen or fixed charge. Both of the channel's faces end in In. The insulator has just enough extra anions to take the electrons of the faces' cut bonds. The insulator was melted and quenched between the faces by the learned potential PET-MAD, with every mass set to 25 u, under restraints that keep the channel whole, its back bonds free of anions, the anions apart and the film unpolarised. Then r²SCAN relaxed it for up to about eight steps at one k-point, with the channel's inner planes held, and lined up the two sides by the potentials at their atoms. The insulator's edges are medians over 6 cells of the glass alone, which PET-MAD quenched and r²SCAN relaxed. They are from PBE0 with 1/ε∞ of exact exchange, in one snapshot of PET-MAD's zero-point and 300 K vibrations. The channel's edges are HSE06's at r²SCAN's lattice, with the valence edge raised as spin–orbit coupling raises r²SCAN's. The code is our DFT code, but for the channel's lattice and spin–orbit shift and the glass's ε∞, which are VASP's.", "check_against_measurements": {"summary": "This method failed its check, against internal photoemission from one group on 12 channels and photoemission from seven groups on silicon. Between channels, a change in the insulator's conduction edge over the channel's valence edge was 0.68 eV off (root mean square), where 0.5 was allowed and predicting no change gives 0.70. A change of insulator was 0.69 eV off for electrons, against 0.64, and 0.87 for holes, against 0.92. Without silica, both were about twice as far off as predicting no change. Against internal photoemission, the conduction edges of insulators other than silica lay 0.5 eV too low on silicon, on average, and 0.5 eV too high on germanium. Barriers for holes were 0.7 eV too high on average, and Al₂O₃'s and HfO₂'s on silicon 0.9 to 2.3 eV too high. Nine of the alloy channels weren't compared, SiGe among them. The channel's gap, which the barrier for electrons subtracts, is unchecked, as are the density, the permittivity and the bonds.", "properties": {}}, "caveats": ["The potential feels no long-range field, and it sets where the ions near the interface end up, and so the interface's dipole. Melting eight pairs again in r²SCAN moved their mean barriers by up to 0.7 eV, and the standard errors leave that out.", "A stack has a gap if r²SCAN gives it over 0.3 eV at its one k-point. The others are averaged in, and the mean is unsound if they are the majority.", "By our own rule, a cell is partly crystallised if its cations' strongest Bragg peak is over half a perfect crystal's. Glassy ones have 0.15 to 0.4 of it, and some lie between.", "The hybrid's gaps of these glasses can miss those of real films by about 2 eV either way. Silica's is 9.9 eV against a measured 8.9 (Afanas'ev and Stesmans, 2000)."], "this_stack": {"electron_barrier_ev": 1.663, "hole_barrier_ev": 1.364, "r2scan_gap_at_one_k_point_ev": 1.733}, "mean_of_all_stacks": {"electron_barrier_ev": 1.548, "hole_barrier_ev": 1.48, "percent_with_a_gap": 100.0}, "partly_crystallised": false, "strongest_bragg_peak_of_the_cations": 0.22, "mean_atom_of_the_channel_faces": {"bonds_to_insulator_anions": 2.312, "bonds_to_insulator_cations": 0.25, "bonds_along_the_face": 0.0, "share_with_under_four_bonds": 0.062}, "largest_force_left_ev_angstrom": 0.396, "quench_ps": 13.8, "structure_from_learned_potential": {"lattice_angstrom": [[11.81, 0.0, 0.0], [0.0, 11.81, 0.0], [0.0, 0.0, 33.332]], "sites_fractional": [["In", 0.9735, 0.0149, 0.449], ["In", 0.2664, 0.2605, 0.443], ["In", 0.9765, 0.4756, 0.43], ["In", 0.2478, 0.753, 0.4461], ["In", 0.4576, 0.03, 0.4559], ["In", 0.7293, 0.2357, 0.4399], ["In", 0.4817, 0.5055, 0.4477], ["In", 0.7496, 0.7847, 0.4473], ["P", 0.1311, 0.3695, 0.3948], ["P", 0.3711, 0.1281, 0.3945], ["P", 0.1119, 0.8807, 0.4069], ["P", 0.3659, 0.6273, 0.3992], ["P", 0.6174, 0.3854, 0.402], ["P", 0.8663, 0.1256, 0.3961], ["P", 0.6065, 0.8832, 0.4025], ["P", 0.8671, 0.6364, 0.4004], ["In", 0.9986, 0.2464, 0.3533], ["In", 0.2436, 0.9966, 0.3553], ["In", 0.0002, 0.7511, 0.3556], ["In", 0.2502, 0.5006, 0.3529], ["In", 0.5026, 0.2535, 0.3541], ["In", 0.7403, 0.9915, 0.3553], ["In", 0.5019, 0.7497, 0.3559], ["In", 0.7471, 0.503, 0.3552], ["P", 0.125, 0.125, 0.31], ["P", 0.375, 0.375, 0.31], ["P", 0.125, 0.625, 0.31], ["P", 0.375, 0.875, 0.31], ["P", 0.625, 0.125, 0.31], ["P", 0.875, 0.375, 0.31], ["P", 0.625, 0.625, 0.31], ["P", 0.875, 0.875, 0.31], ["In", 0.0, 0.0, 0.2657], ["In", 0.25, 0.25, 0.2657], ["In", 0.0, 0.5, 0.2657], ["In", 0.25, 0.75, 0.2657], ["In", 0.5, 0.0, 0.2657], ["In", 0.75, 0.25, 0.2657], ["In", 0.5, 0.5, 0.2657], ["In", 0.75, 0.75, 0.2657], ["P", 0.125, 0.375, 0.2214], ["P", 0.375, 0.125, 0.2214], ["P", 0.125, 0.875, 0.2214], ["P", 0.375, 0.625, 0.2214], ["P", 0.625, 0.375, 0.2214], ["P", 0.875, 0.125, 0.2214], ["P", 0.625, 0.875, 0.2214], ["P", 0.875, 0.625, 0.2214], ["In", 0.0, 0.25, 0.1772], ["In", 0.25, 0.0, 0.1772], ["In", 0.0, 0.75, 0.1772], ["In", 0.25, 0.5, 0.1772], ["In", 0.5, 0.25, 0.1772], ["In", 0.75, 0.0, 0.1772], ["In", 0.5, 0.75, 0.1772], ["In", 0.75, 0.5, 0.1772], ["P", 0.125, 0.125, 0.1329], ["P", 0.375, 0.375, 0.1329], ["P", 0.125, 0.625, 0.1329], ["P", 0.375, 0.875, 0.1329], ["P", 0.625, 0.125, 0.1329], ["P", 0.875, 0.375, 0.1329], ["P", 0.625, 0.625, 0.1329], ["P", 0.875, 0.875, 0.1329], ["In", 0.9993, 0.9998, 0.0883], ["In", 0.2471, 0.2552, 0.0892], ["In", 0.0041, 0.5031, 0.0882], ["In", 0.2464, 0.7525, 0.0876], ["In", 0.496, 0.0027, 0.0877], ["In", 0.7472, 0.252, 0.0911], ["In", 0.5042, 0.4968, 0.0897], ["In", 0.7455, 0.7534, 0.0874], ["P", 0.1343, 0.3861, 0.0428], ["P", 0.3673, 0.13, 0.0456], ["P", 0.1178, 0.8727, 0.042], ["P", 0.3831, 0.6256, 0.0473], ["P", 0.6296, 0.374, 0.045], ["P", 0.8596, 0.1236, 0.047], ["P", 0.6242, 0.8863, 0.0416], ["P", 0.88, 0.6309, 0.0449], ["In", 0.0003, 0.244, 0.012], ["In", 0.2413, 0.0076, 0.0002], ["In", 0.939, 0.7975, 0.9996], ["In", 0.2667, 0.5188, 0.997], ["In", 0.4989, 0.2529, 0.0031], ["In", 0.7238, 0.0297, 0.9934], ["In", 0.5214, 0.7328, 0.003], ["In", 0.7701, 0.4878, 0.0031], ["O", 0.3171, 0.5979, 0.8498], ["Ta", 0.2873, 0.9946, 0.7356], ["Ta", 0.4876, 0.1077, 0.8078], ["Ta", 0.2037, 0.1146, 0.5218], ["O", 0.5925, 0.9437, 0.9154], ["O", 0.1351, 0.0621, 0.74], ["O", 0.3271, 0.8998, 0.6909], ["Ta", 0.4665, 0.6814, 0.6083], ["Ta", 0.9921, 0.0353, 0.9433], ["O", 0.8718, 0.202, 0.794], ["O", 0.4984, 0.5277, 0.62], ["O", 0.4996, 0.6406, 0.4894], ["O", 0.0588, 0.6406, 0.5618], ["O", 0.0463, 0.4654, 0.7253], ["Ta", 0.1623, 0.7633, 0.9356], ["Ta", 0.9046, 0.3058, 0.5914], ["Ta", 0.4063, 0.7512, 0.6922], ["O", 0.2661, 0.4634, 0.7663], ["N", 0.5826, 0.1259, 0.9676], ["Sr", 0.7379, 0.9715, 0.7602], ["O", 0.9352, 0.4252, 0.7945], ["O", 0.0295, 0.7601, 0.7008], ["Ta", 0.2844, 0.5312, 0.713], ["N", 0.4999, 0.7957, 0.7346], ["N", 0.2579, 0.22, 0.5675], ["N", 0.1299, 0.6644, 0.8872], ["O", 0.872, 0.9636, 0.6639], ["O", 0.0177, 0.0633, 0.8126], ["Ta", 0.3322, 0.3363, 0.5304], ["Ta", 0.9876, 0.9018, 0.8291], ["O", 0.6791, 0.6495, 0.9921], ["Ta", 0.5161, 0.8063, 0.7904], ["O", 0.6724, 0.1222, 0.5465], ["Ta", 0.2572, 0.7567, 0.8525], ["O", 0.5098, 0.0894, 0.8678], ["Ta", 0.6499, 0.2885, 0.5444], ["Ta", 0.2869, 0.3168, 0.9291], ["N", 0.9685, 0.8222, 0.782], ["O", 0.1115, 0.6201, 0.7814], ["O", 0.6295, 0.5859, 0.8774], ["O", 0.963, 0.4047, 0.6377], ["O", 0.0608, 0.1229, 0.4882], ["O", 0.7349, 0.154, 0.6977], ["N", 0.4299, 0.5757, 0.6941], ["Ta", 0.1341, 0.5436, 0.5281], ["O", 0.6164, 0.3966, 0.6911], ["O", 0.2341, 0.6962, 0.9768], ["Ta", 0.6615, 0.9738, 0.864], ["O", 0.6235, 0.4645, 0.5318], ["N", 0.6283, 0.0928, 0.4633], ["O", 0.4159, 0.3014, 0.6384], ["O", 0.8318, 0.7936, 0.5511], ["N", 0.3959, 0.0045, 0.7762], ["O", 0.5287, 0.7652, 0.6496], ["Ta", 0.8795, 0.1335, 0.8454], ["N", 0.3329, 0.3901, 0.8834], ["Sr", 0.2348, 0.8786, 0.6047], ["O", 0.9237, 0.3218, 0.4593], ["O", 0.7355, 0.1226, 0.8702], ["Ta", 0.6494, 0.6079, 0.9345], ["O", 0.3898, 0.7733, 0.5635], ["O", 0.8227, 0.9741, 0.8304], ["Sr", 0.7234, 0.3033, 0.7495], ["O", 0.921, 0.1853, 0.9454], ["O", 0.724, 0.2991, 0.4969], ["O", 0.9012, 0.2848, 0.8711], ["Ta", 0.0924, 0.7576, 0.7531], ["O", 0.008, 0.7115, 0.9491], ["N", 0.1774, 0.306, 0.5004], ["O", 0.3161, 0.1576, 0.7222], ["O", 0.544, 0.6567, 0.8136], ["O", 0.8272, 0.9404, 0.4778], ["O", 0.1194, 0.2953, 0.922], ["Ta", 0.6924, 0.6006, 0.5358], ["O", 0.7127, 0.411, 0.8274], ["O", 0.2727, 0.474, 0.551], ["O", 0.3017, 0.0626, 0.6316], ["O", 0.5045, 0.6696, 0.945], ["O", 0.3712, 0.3651, 0.9761], ["O", 0.1556, 0.2553, 0.6534], ["Ta", 0.0136, 0.3052, 0.5062], ["O", 0.9086, 0.1837, 0.6291], ["N", 0.8778, 0.9483, 0.9693], ["N", 0.1381, 0.2834, 0.7716], ["O", 0.208, 0.4837, 0.9385], ["Ta", 0.4799, 0.0562, 0.9307], ["O", 0.3273, 0.7062, 0.6339], ["O", 0.0323, 0.4884, 0.4892], ["O", 0.383, 0.3736, 0.7137], ["Ta", 0.9436, 0.8216, 0.6571], ["O", 0.0156, 0.4005, 0.5559], ["O", 0.7368, 0.6492, 0.4857], ["O", 0.2033, 0.8671, 0.7596], ["O", 0.6961, 0.7735, 0.7876], ["Ta", 0.3079, 0.2846, 0.7563], ["O", 0.0308, 0.8222, 0.6111], ["Ta", 0.7007, 0.6876, 0.8357], ["Ta", 0.9367, 0.6555, 0.8956], ["Ta", 0.4716, 0.7801, 0.5138], ["Ta", 0.0943, 0.4451, 0.7804], ["O", 0.0989, 0.1096, 0.9821], ["Ta", 0.2873, 0.211, 0.6244], ["Ta", 0.2115, 0.5089, 0.8793], ["O", 0.1447, 0.8628, 0.8389], ["O", 0.1226, 0.4453, 0.8393], ["Ta", 0.0569, 0.3643, 0.6789], ["N", 0.9713, 0.2458, 0.709], ["N", 0.5831, 0.9432, 0.816], ["O", 0.2527, 0.6879, 0.7175], ["O", 0.9455, 0.8065, 0.8727], ["N", 0.7517, 0.3315, 0.586], ["O", 0.6773, 0.459, 0.948], ["N", 0.8489, 0.6128, 0.8423], ["Ta", 0.8755, 0.1217, 0.6819], ["O", 0.1166, 0.919, 0.943], ["O", 0.3736, 0.8524, 0.476], ["Ta", 0.0207, 0.1542, 0.759], ["O", 0.2038, 0.6466, 0.4947], ["O", 0.7044, 0.8122, 0.8688], ["O", 0.3795, 0.382, 0.4753], ["O", 0.8226, 0.568, 0.5661], ["N", 0.8477, 0.7158, 0.6363], ["O", 0.5846, 0.6933, 0.5636], ["N", 0.9464, 0.4842, 0.8971], ["O", 0.9347, 0.2109, 0.5447], ["Ta", 0.4846, 0.4283, 0.6683], ["Ta", 0.9093, 0.7016, 0.5824], ["N", 0.3328, 0.1283, 0.4891], ["O", 0.9138, 0.0473, 0.7341], ["O", 0.3607, 0.1755, 0.9262], ["O", 0.1989, 0.4645, 0.6727], ["O", 0.3714, 0.7986, 0.8171], ["O", 0.9206, 0.3875, 0.9758], ["O", 0.2974, 0.8101, 0.902], ["O", 0.2007, 0.9756, 0.5438], ["Sr", 0.4912, 0.4649, 0.8389], ["Ta", 0.6922, 0.0106, 0.5049], ["N", 0.59, 0.8878, 0.51], ["Ta", 0.8567, 0.4469, 0.8426], ["O", 0.9728, 0.0474, 0.8858], ["O", 0.4821, 0.2988, 0.5472], ["N", 0.4052, 0.2538, 0.799], ["Ta", 0.9668, 0.3384, 0.9239], ["O", 0.3801, 0.97, 0.9618], ["O", 0.8023, 0.6696, 0.9248], ["O", 0.6172, 0.1476, 0.7804]]}, "structure_after_r2scan": {"lattice_angstrom": [[11.81, 0.0, 0.0], [0.0, 11.81, 0.0], [0.0, 0.0, 33.332]], "sites_fractional": [["In", 0.9763, 0.0076, 0.4449], ["In", 0.247, 0.2748, 0.4418], ["In", 0.9801, 0.4874, 0.4295], ["In", 0.2435, 0.7283, 0.4449], ["In", 0.459, 0.0745, 0.4573], ["In", 0.7526, 0.2416, 0.4392], ["In", 0.4872, 0.4969, 0.4465], ["In", 0.751, 0.786, 0.4424], ["P", 0.1282, 0.3823, 0.3914], ["P", 0.36, 0.1382, 0.3953], ["P", 0.1175, 0.8723, 0.4072], ["P", 0.3757, 0.6229, 0.3981], ["P", 0.6258, 0.3822, 0.4024], ["P", 0.8682, 0.1171, 0.3928], ["P", 0.6022, 0.8897, 0.4027], ["P", 0.8673, 0.6411, 0.3981], ["In", 0.9986, 0.2473, 0.3536], ["In", 0.244, 0.994, 0.3558], ["In", 0.0029, 0.753, 0.3544], ["In", 0.2563, 0.5052, 0.3514], ["In", 0.5038, 0.2541, 0.3549], ["In", 0.7371, 0.9881, 0.3542], ["In", 0.5046, 0.753, 0.3556], ["In", 0.7487, 0.5032, 0.3545], ["P", 0.125, 0.125, 0.31], ["P", 0.375, 0.375, 0.31], ["P", 0.125, 0.625, 0.31], ["P", 0.375, 0.875, 0.31], ["P", 0.625, 0.125, 0.31], ["P", 0.875, 0.375, 0.31], ["P", 0.625, 0.625, 0.31], ["P", 0.875, 0.875, 0.31], ["In", 0.0, 0.0, 0.2657], ["In", 0.25, 0.25, 0.2657], ["In", 0.0, 0.5, 0.2657], ["In", 0.25, 0.75, 0.2657], ["In", 0.5, 0.0, 0.2657], ["In", 0.75, 0.25, 0.2657], ["In", 0.5, 0.5, 0.2657], ["In", 0.75, 0.75, 0.2657], ["P", 0.125, 0.375, 0.2214], ["P", 0.375, 0.125, 0.2214], ["P", 0.125, 0.875, 0.2214], ["P", 0.375, 0.625, 0.2214], ["P", 0.625, 0.375, 0.2214], ["P", 0.875, 0.125, 0.2214], ["P", 0.625, 0.875, 0.2214], ["P", 0.875, 0.625, 0.2214], ["In", 0.0, 0.25, 0.1772], ["In", 0.25, 0.0, 0.1772], ["In", 0.0, 0.75, 0.1772], ["In", 0.25, 0.5, 0.1772], ["In", 0.5, 0.25, 0.1772], ["In", 0.75, 0.0, 0.1772], ["In", 0.5, 0.75, 0.1772], ["In", 0.75, 0.5, 0.1772], ["P", 0.125, 0.125, 0.1329], ["P", 0.375, 0.375, 0.1329], ["P", 0.125, 0.625, 0.1329], ["P", 0.375, 0.875, 0.1329], ["P", 0.625, 0.125, 0.1329], ["P", 0.875, 0.375, 0.1329], ["P", 0.625, 0.625, 0.1329], ["P", 0.875, 0.875, 0.1329], ["In", 0.0024, 0.9963, 0.0879], ["In", 0.2491, 0.2527, 0.0883], ["In", 0.0062, 0.4996, 0.088], ["In", 0.2489, 0.7484, 0.0874], ["In", 0.4985, 0.0004, 0.0872], ["In", 0.7488, 0.25, 0.0913], ["In", 0.5043, 0.4959, 0.0893], ["In", 0.7467, 0.7515, 0.0872], ["P", 0.1328, 0.3808, 0.0413], ["P", 0.3733, 0.1292, 0.0445], ["P", 0.119, 0.8654, 0.0417], ["P", 0.3838, 0.6223, 0.0454], ["P", 0.6285, 0.3693, 0.0453], ["P", 0.8586, 0.1182, 0.0476], ["P", 0.6235, 0.8796, 0.0403], ["P", 0.8793, 0.6259, 0.045], ["In", 0.9988, 0.2363, 0.0108], ["In", 0.2484, 0.9994, 0.0019], ["In", 0.9415, 0.786, 0.9991], ["In", 0.2706, 0.5078, 0.9959], ["In", 0.5065, 0.2491, 0.9991], ["In", 0.727, 0.0229, 0.9933], ["In", 0.5231, 0.7258, 0.9998], ["In", 0.7671, 0.483, 0.003], ["O", 0.2944, 0.5703, 0.8502], ["Ta", 0.2795, 0.9733, 0.7331], ["Ta", 0.4879, 0.0756, 0.8033], ["Ta", 0.1801, 0.1252, 0.523], ["O", 0.5894, 0.9223, 0.9141], ["O", 0.124, 0.0399, 0.7395], ["O", 0.33, 0.8787, 0.6896], ["Ta", 0.4806, 0.6643, 0.6079], ["Ta", 0.9953, 0.0259, 0.9459], ["O", 0.8906, 0.2089, 0.8017], ["O", 0.505, 0.5086, 0.6185], ["O", 0.524, 0.6215, 0.4905], ["O", 0.0828, 0.608, 0.5602], ["O", 0.0884, 0.449, 0.7192], ["Ta", 0.1573, 0.7531, 0.9335], ["Ta", 0.9281, 0.2833, 0.5902], ["Ta", 0.4026, 0.7253, 0.6908], ["O", 0.2754, 0.4369, 0.765], ["N", 0.585, 0.114, 0.9652], ["Sr", 0.7425, 0.9178, 0.7563], ["O", 0.9396, 0.4181, 0.7823], ["O", 0.0216, 0.7145, 0.6968], ["Ta", 0.2783, 0.501, 0.7092], ["N", 0.4983, 0.7662, 0.734], ["N", 0.2565, 0.2202, 0.5668], ["N", 0.124, 0.6512, 0.8864], ["O", 0.897, 0.9443, 0.6676], ["O", 0.0047, 0.0343, 0.8113], ["Ta", 0.3554, 0.3095, 0.5266], ["Ta", 0.9799, 0.8687, 0.8223], ["O", 0.6789, 0.6407, 0.9877], ["Ta", 0.5173, 0.7643, 0.7893], ["O", 0.6903, 0.1026, 0.5482], ["Ta", 0.2514, 0.7299, 0.85], ["O", 0.5084, 0.0579, 0.8631], ["Ta", 0.6806, 0.2691, 0.5402], ["Ta", 0.2814, 0.2971, 0.9293], ["N", 0.9573, 0.7991, 0.7734], ["O", 0.1151, 0.5978, 0.7801], ["O", 0.6155, 0.548, 0.8763], ["O", 0.9805, 0.384, 0.6349], ["O", 0.0591, 0.1311, 0.4789], ["O", 0.7409, 0.148, 0.6836], ["N", 0.426, 0.552, 0.6929], ["Ta", 0.139, 0.5013, 0.5232], ["O", 0.6173, 0.3775, 0.6894], ["O", 0.2248, 0.6823, 0.9747], ["Ta", 0.6546, 0.9411, 0.8614], ["O", 0.6551, 0.4313, 0.5179], ["N", 0.6275, 0.1194, 0.4677], ["O", 0.4279, 0.2804, 0.6349], ["O", 0.9087, 0.7962, 0.541], ["N", 0.3811, 0.9818, 0.7755], ["O", 0.5372, 0.7395, 0.6518], ["Ta", 0.8763, 0.1059, 0.8466], ["N", 0.3081, 0.3669, 0.8815], ["Sr", 0.2506, 0.8668, 0.5974], ["O", 0.9287, 0.3185, 0.4462], ["O", 0.729, 0.093, 0.8677], ["Ta", 0.6369, 0.5784, 0.9333], ["O", 0.41, 0.7652, 0.5641], ["O", 0.8192, 0.9477, 0.8295], ["Sr", 0.7105, 0.2652, 0.7437], ["O", 0.9239, 0.1754, 0.951], ["O", 0.7979, 0.263, 0.5012], ["O", 0.8817, 0.2763, 0.8745], ["Ta", 0.0868, 0.7274, 0.7482], ["O", 0.9983, 0.7078, 0.945], ["N", 0.1574, 0.3226, 0.4981], ["O", 0.3099, 0.1335, 0.7182], ["O", 0.5433, 0.6124, 0.81], ["O", 0.8218, 0.9431, 0.4731], ["O", 0.1146, 0.2711, 0.9252], ["Ta", 0.6947, 0.5815, 0.5277], ["O", 0.7164, 0.3789, 0.8123], ["O", 0.2891, 0.4518, 0.5437], ["O", 0.3219, 0.0446, 0.6242], ["O", 0.4966, 0.6496, 0.9437], ["O", 0.3735, 0.3541, 0.9737], ["O", 0.1642, 0.2199, 0.6524], ["Ta", 0.9943, 0.3009, 0.5], ["O", 0.9346, 0.1604, 0.6277], ["N", 0.8803, 0.938, 0.9704], ["N", 0.1438, 0.2599, 0.7701], ["O", 0.2046, 0.4641, 0.9399], ["Ta", 0.4815, 0.0395, 0.9296], ["O", 0.338, 0.6908, 0.6314], ["O", 0.9975, 0.477, 0.4908], ["O", 0.3831, 0.3473, 0.7104], ["Ta", 0.9585, 0.7998, 0.653], ["O", 0.0068, 0.39, 0.5541], ["O", 0.7465, 0.6587, 0.4839], ["O", 0.1927, 0.841, 0.7523], ["O", 0.6964, 0.7309, 0.7883], ["Ta", 0.3121, 0.2591, 0.7537], ["O", 0.0592, 0.7975, 0.6106], ["Ta", 0.6964, 0.6437, 0.8365], ["Ta", 0.9368, 0.6263, 0.8937], ["Ta", 0.4822, 0.7652, 0.5132], ["Ta", 0.1022, 0.4243, 0.7789], ["O", 0.1022, 0.0965, 0.9848], ["Ta", 0.2981, 0.193, 0.6221], ["Ta", 0.1816, 0.4851, 0.882], ["O", 0.1353, 0.8286, 0.8308], ["O", 0.1163, 0.4143, 0.8351], ["Ta", 0.0745, 0.3373, 0.6756], ["N", 0.9816, 0.2295, 0.7079], ["N", 0.5786, 0.9077, 0.8126], ["O", 0.2484, 0.6601, 0.7127], ["O", 0.9333, 0.768, 0.8637], ["N", 0.7712, 0.3083, 0.5831], ["O", 0.6498, 0.4342, 0.9522], ["N", 0.8422, 0.5605, 0.8437], ["Ta", 0.884, 0.1059, 0.6797], ["O", 0.116, 0.9101, 0.9415], ["O", 0.3626, 0.8083, 0.4815], ["Ta", 0.0193, 0.1407, 0.7597], ["O", 0.1901, 0.5982, 0.4833], ["O", 0.6918, 0.7756, 0.8674], ["O", 0.3866, 0.369, 0.4715], ["O", 0.8277, 0.5745, 0.5571], ["N", 0.8576, 0.7133, 0.626], ["O", 0.5972, 0.6688, 0.562], ["N", 0.9971, 0.469, 0.8971], ["O", 0.9883, 0.1872, 0.5466], ["Ta", 0.4864, 0.4085, 0.6662], ["Ta", 0.94, 0.688, 0.5748], ["N", 0.3201, 0.1538, 0.4927], ["O", 0.8878, 0.0568, 0.7381], ["O", 0.3665, 0.1609, 0.9243], ["O", 0.2204, 0.431, 0.663], ["O", 0.3698, 0.7623, 0.8142], ["O", 0.9068, 0.3854, 0.9727], ["O", 0.289, 0.7965, 0.898], ["O", 0.1864, 0.9824, 0.5398], ["Sr", 0.4595, 0.4358, 0.8346], ["Ta", 0.6913, 0.0089, 0.5021], ["N", 0.5854, 0.8891, 0.5063], ["Ta", 0.8569, 0.3995, 0.8307], ["O", 0.9695, 0.0468, 0.8885], ["O", 0.504, 0.2806, 0.543], ["N", 0.4157, 0.2286, 0.795], ["Ta", 0.964, 0.3273, 0.9239], ["O", 0.3832, 0.956, 0.9618], ["O", 0.8004, 0.6167, 0.9224], ["O", 0.6171, 0.1018, 0.7731]]}, "definitions": "The barrier for holes is the channel's valence edge less the insulator's, and that for electrons is the insulator's conduction edge less the channel's. By our own rule, the glass's valence edge passes over one filled level for every 20 anions, which in oxides usually puts it 0.2 to 0.7 eV under the highest, and with nitrogen can put it further. Its conduction edge passes over up to as many empty levels that are spread over fewer than ten atoms.", "run_times": ["r²SCAN and HSE06 on the channel's crystal in our DFT code (8 atoms): 28 s on 16 vCPUs (AMD EPYC).", "melt, quench and vibrations of the glass with PET-MAD, 6 runs (94 atoms): 1,046 to 1,447 s each on 4 vCPUs (Intel Xeon).", "r²SCAN relaxation of the glass in our DFT code, 6 runs (94 atoms): 222 to 1,419 s each on 16 vCPUs (Intel Xeon).", "levels of the glass in our DFT code, once with HSE06 and twice with dielectric-dependent PBE0, 6 runs (94 atoms): 174 to 689 s each on 16 vCPUs (AMD EPYC, Intel Xeon).", "melt and quench of the insulator on the channel with PET-MAD, 10 runs (234 atoms): 717 to 6,913 s each on 16 vCPUs (AMD EPYC, Intel Xeon).", "r²SCAN relaxation of the stack in our DFT code, 10 runs (234 atoms): 227 to 833 s each on 16 vCPUs (AMD EPYC, Intel Xeon)."]}